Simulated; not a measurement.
{"formula": "C6H6N10O8", "space_group": "P-1", "property": "electric field gradients and quadrupole couplings", "method": {"name": "r²SCAN+rVV10", "program": "dft", "known_error": "In our tests on 74 crystals, 83 quadrupole couplings of various elements lay typically 10% from the measured ones, and within 25% four times in five, though small ones can be far off."}, "notes": ["The gradients are for atoms at rest. Vzz is the tensor's principal value of largest size. A coupling is the size of eQVzz/h, for the isotope's tabulated quadrupole moment Q (Stone, IAEA, INDC(NDS)-0833, 2021). A site's number counts its element's sites in the structure's order.", "Our tests had no ²H, and no ¹⁴N in a molecule. Where water or a CH₃, NH₃ or NH₄ group turns, a measured coupling is an average, and can be far smaller."], "caution": "Some of these results are doubtful; see the notes after them.", "values": {"sites": {"C1": {"Vzz_1e21_V_per_m2": 2.01, "asymmetry": 0.58}, "C2": {"Vzz_1e21_V_per_m2": 2.87, "asymmetry": 0.88}, "C3": {"Vzz_1e21_V_per_m2": 2.38, "asymmetry": 0.48}, "C4": {"Vzz_1e21_V_per_m2": 1.89, "asymmetry": 0.19}, "C5": {"Vzz_1e21_V_per_m2": 1.93, "asymmetry": 0.12}, "C6": {"Vzz_1e21_V_per_m2": 1.98, "asymmetry": 0.51}, "H1": {"Vzz_1e21_V_per_m2": 3.49, "asymmetry": 0.16, "isotope": "2H", "quadrupole_coupling_size_MHz": 0.241, "highest_NQR_line_MHz": 0.19}, "H2": {"Vzz_1e21_V_per_m2": 3.53, "asymmetry": 0.14, "isotope": "2H", "quadrupole_coupling_size_MHz": 0.244, "highest_NQR_line_MHz": 0.191}, "H3": {"Vzz_1e21_V_per_m2": 2.38, "asymmetry": 0.02, "isotope": "2H", "quadrupole_coupling_size_MHz": 0.165, "highest_NQR_line_MHz": 0.124}, "H4": {"Vzz_1e21_V_per_m2": 3.12, "asymmetry": 0.02, "isotope": "2H", "quadrupole_coupling_size_MHz": 0.216, "highest_NQR_line_MHz": 0.163}, "H5": {"Vzz_1e21_V_per_m2": 2.47, "asymmetry": 0.02, "isotope": "2H", "quadrupole_coupling_size_MHz": 0.171, "highest_NQR_line_MHz": 0.129}, "H6": {"Vzz_1e21_V_per_m2": 3.38, "asymmetry": 0.01, "isotope": "2H", "quadrupole_coupling_size_MHz": 0.233, "highest_NQR_line_MHz": 0.176}, "O1": {"Vzz_1e21_V_per_m2": -21.8, "asymmetry": 0.74, "isotope": "17O", "quadrupole_coupling_size_MHz": 13.5, "highest_NQR_line_MHz": 3.73}, "O2": {"Vzz_1e21_V_per_m2": -22.0, "asymmetry": 0.71, "isotope": "17O", "quadrupole_coupling_size_MHz": 13.6, "highest_NQR_line_MHz": 3.78}, "O3": {"Vzz_1e21_V_per_m2": -21.9, "asymmetry": 0.75, "isotope": "17O", "quadrupole_coupling_size_MHz": 13.6, "highest_NQR_line_MHz": 3.73}, "O4": {"Vzz_1e21_V_per_m2": -21.1, "asymmetry": 0.83, "isotope": "17O", "quadrupole_coupling_size_MHz": 13.0, "highest_NQR_line_MHz": 3.54}, "O5": {"Vzz_1e21_V_per_m2": -20.9, "asymmetry": 0.85, "isotope": "17O", "quadrupole_coupling_size_MHz": 12.9, "highest_NQR_line_MHz": 3.5}, "O6": {"Vzz_1e21_V_per_m2": -21.9, "asymmetry": 0.73, "isotope": "17O", "quadrupole_coupling_size_MHz": 13.5, "highest_NQR_line_MHz": 3.75}, "O7": {"Vzz_1e21_V_per_m2": -20.8, "asymmetry": 0.92, "isotope": "17O", "quadrupole_coupling_size_MHz": 12.9, "highest_NQR_line_MHz": 3.45}, "O8": {"Vzz_1e21_V_per_m2": -21.6, "asymmetry": 0.75, "isotope": "17O", "quadrupole_coupling_size_MHz": 13.4, "highest_NQR_line_MHz": 3.69}, "N1": {"Vzz_1e21_V_per_m2": -1.93, "asymmetry": 0.34, "Vzz_axis": "at 62° to its shortest bond (to O)", "isotope": "14N", "quadrupole_coupling_size_MHz": 0.953, "highest_NQR_line_MHz": 0.796}, "N2": {"Vzz_1e21_V_per_m2": -7.0, "asymmetry": 0.49, "Vzz_axis": "at 88° to the line to its nearest atom, an H", "isotope": "14N", "quadrupole_coupling_size_MHz": 3.46, "highest_NQR_line_MHz": 3.02}, "N3": {"Vzz_1e21_V_per_m2": -7.64, "asymmetry": 0.31, "Vzz_axis": "at 88° to its shortest bond (to N)", "isotope": "14N", "quadrupole_coupling_size_MHz": 3.78, "highest_NQR_line_MHz": 3.12}, "N4": {"Vzz_1e21_V_per_m2": -8.6, "asymmetry": 0.37, "Vzz_axis": "at 64° to its shortest bond (to N)", "isotope": "14N", "quadrupole_coupling_size_MHz": 4.25, "highest_NQR_line_MHz": 3.58}, "N5": {"Vzz_1e21_V_per_m2": 1.42, "asymmetry": 0.42, "Vzz_axis": "at 30° to its shortest bond (to O)", "isotope": "14N", "quadrupole_coupling_size_MHz": 0.7, "highest_NQR_line_MHz": 0.599}, "N6": {"Vzz_1e21_V_per_m2": -1.92, "asymmetry": 0.39, "Vzz_axis": "at 61° to its shortest bond (to O)", "isotope": "14N", "quadrupole_coupling_size_MHz": 0.948, "highest_NQR_line_MHz": 0.804}, "N7": {"Vzz_1e21_V_per_m2": -8.18, "asymmetry": 0.43, "Vzz_axis": "at 64° to its shortest bond (to N)", "isotope": "14N", "quadrupole_coupling_size_MHz": 4.04, "highest_NQR_line_MHz": 3.47}, "N8": {"Vzz_1e21_V_per_m2": -9.43, "asymmetry": 0.52, "Vzz_axis": "at 68° to its shortest bond (to N)", "isotope": "14N", "quadrupole_coupling_size_MHz": 4.66, "highest_NQR_line_MHz": 4.1}, "N9": {"Vzz_1e21_V_per_m2": -1.6, "asymmetry": 0.82, "Vzz_axis": "at 62° to its shortest bond (to O)", "isotope": "14N", "quadrupole_coupling_size_MHz": 0.789, "highest_NQR_line_MHz": 0.753}, "N10": {"Vzz_1e21_V_per_m2": -1.33, "asymmetry": 0.81, "Vzz_axis": "at 87° to the line to its nearest atom, an H", "isotope": "14N", "quadrupole_coupling_size_MHz": 0.658, "highest_NQR_line_MHz": 0.626}}}, "structure": {"cell": {"a": 7.011, "b": 8.555, "c": 10.664, "alpha": 99.29, "beta": 106.33, "gamma": 102.78}, "sites": [["C", "2i", 0.0015, 0.0774, 0.3715], ["C", "2i", 0.0509, 0.0757, 0.7197], ["C", "2i", 0.1549, 0.7753, 0.1703], ["C", "2i", 0.1622, 0.6158, 0.1786], ["C", "2i", 0.2173, 0.79, 0.0585], ["C", "2i", 0.2194, 0.1314, 0.3997], ["H", "2i", 0.0622, 0.7351, 0.5203], ["H", "2i", 0.2756, 0.9053, 0.6156], ["H", "2i", 0.3842, 0.6302, 0.8773], ["H", "2i", 0.4028, 0.5504, 0.7253], ["H", "2i", 0.398, 0.4164, 0.1331], ["H", "2i", 0.4593, 0.2561, 0.1884], ["O", "2i", 0.0152, 0.5763, 0.3396], ["O", "2i", 0.141, 0.3865, 0.2613], ["O", "2i", 0.2167, 0.0543, 0.0511], ["O", "2i", 0.2699, 0.3146, 0.8617], ["O", "2i", 0.2818, 0.3637, 0.5553], ["O", "2i", 0.2992, 0.9095, 0.8984], ["O", "2i", 0.3839, 0.155, 0.7363], ["O", "2i", 0.4566, 0.6919, 0.4962], ["N", "2i", 0.104, 0.5205, 0.2662], ["N", "2i", 0.1214, 0.8498, 0.5816], ["N", "2i", 0.1278, 0.9008, 0.2602], ["N", "2i", 0.2251, 0.5456, 0.0813], ["N", "2i", 0.2451, 0.1892, 0.7769], ["N", "2i", 0.2461, 0.9262, -0.001], ["N", "2i", 0.2573, 0.6513, 0.0071], ["N", "2i", 0.2913, 0.0263, 0.3323], ["N", "2i", 0.3587, 0.2768, 0.4912], ["N", "2i", 0.4807, 0.6272, 0.8188]], "relaxed_in": "r²SCAN+rVV10", "starting_structure": "a measured one from the Crystallography Open Database"}, "ground_state": {"method": "r²SCAN+rVV10", "program": "dft", "energy_above_hull_meV_per_atom": 600, "magnetic_order": "none"}, "notes_on_the_results": {"notes": ["By Löwdin's projections, N4's p orbital along the axis of Vzz holds 1.50 electrons, and the two across it 1.11 each on average; N7's p orbital along the axis of Vzz holds 1.50 electrons, and the two across it 1.12 each on average; N8's p orbital along the axis of Vzz holds 1.53 electrons, and the two across it 1.08 each on average. These counts move charge from anions to cations, so they compare only between sites with like neighbours, and to about 0.03 electron. In our tests such counts followed large changes of a gradient, but not always those of about 10%.", "Where the asymmetry is near 1, Vzz's sign and axis say little.", "The remaining notes are on the crystal's structure and ground state.", "In our tests on crystals of molecules, so narrow a gap in r²SCAN+rVV10 was typically 25 to 40% narrower than HSE06's, which may itself be too narrow."]}, "run_times": {"this_property": ["r²SCAN+rVV10 single point with electric field gradients (60 atoms, 72 k-points): 38 s on 16 vCPUs (Intel Xeon).", "r²SCAN+rVV10 single point (60 atoms, 72 k-points): 74 s on 16 vCPUs (Intel Xeon).", "Together these used 30 vCPU-minutes."]}}